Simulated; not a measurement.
{"formula": "Ca3Pd4P4", "space_group": "Pmmm", "property": "orbital make-up of the electronic states", "method": {"name": "r²SCAN, with Löwdin's projections of the states", "program": "our DFT code", "known_error": "In our tests on 61 crystals, our DFT code and VASP agreed within 0.05 eV on a centre and 1 point on a share nine times in ten, but another choice of orbitals often changes a share by 10 to 60% of itself, and typically moves a centre by 0.1 eV, or by 0.3 for an early metal's d and 0.7 for a metal's p."}, "notes": ["Our DFT code projects the states on free atoms' orbitals, made orthogonal by Löwdin's method, and our own script averages over energy, so counts and shares are approximate.", "A shell's centre is the mean energy of the middle 80% of its filled states, over all its element's atoms, and its marks are the means around their 10% and 90% points. Its count includes its share of the bonds, so a formally empty shell has one too.", "Energies are from the Fermi level, and states are counted down to −12 eV, or −17 for P 3p. A shell may have gaps between its marks, so its centre is a mean and needn't be a level. Weight in a distant band can pull a mark far out, and the centre too.", "Densities of states are of both spins, and are converged to about 5%, except beside narrow peaks and in dips. Those at the Fermi level are averaged over about 0.1 eV, so beside a steep edge they take in its tail.", "The rest of the states lies in shells that aren't named, such as most elements' outer s, or in no orbital, as between the atoms. Most metals' empty p shells aren't projected on, so their neighbours' counts and shares take in part of that weight.", "The empty d shell of Ca is projected on for the shares, and not for the counts.", "The d shell of Ca is wide enough to take in part of the neighbours' states, so its weight at the Fermi level can be too high."], "values": {"filled_shells": {"Pd 4d": {"electrons_per_atom": 9.3, "centre_eV": -3.52, "lower_mark_eV": -5.4, "upper_mark_eV": -1.7}, "P 3p": {"electrons_per_atom": 4.1, "centre_eV": -3.76, "lower_mark_eV": -6.3, "upper_mark_eV": -0.7}}, "states_at_the_fermi_level_per_eV_per_atom": 0.29, "mean_states_per_eV_per_atom_in_ranges_from_the_fermi_level": {"−1.5 to 0 eV": 0.44, "−0.3 to 0 eV": 0.4, "0 to 0.3 eV": 0.26, "0 to 1.5 eV": 0.26}, "shares_at_the_fermi_level_percent": {"P 3p": 41, "Pd 4d": 33, "Ca 3d": 16, "the rest": 10}, "states_at_the_fermi_level_per_eV_per_atom_of_its_element": {"Ca 3d": 0.16, "Pd 4d": 0.26, "P 3p": 0.32}}, "structure": {"cell": {"a": 4.056, "b": 4.092, "c": 12.094}, "sites": [["Ca", "1a", 0, 0, 0], ["Ca", "2r", 0, 0.5, 0.296], ["Pd", "1c", 0, 0, 0.5], ["Pd", "1h", 0.5, 0.5, 0.5], ["Pd", "2s", 0.5, 0, 0.188], ["P", "2s", 0.5, 0, 0.3819], ["P", "2t", 0.5, 0.5, 0.0929]], "relaxed_in": "r²SCAN", "starting_structure": "a calculated one from the Open Quantum Materials Database"}, "ground_state": {"method": "r²SCAN", "program": "our DFT code", "energy_above_hull_meV_per_atom": 0, "magnetic_order": "none"}, "notes_on_the_results": {"notes": ["Within 1.5 eV of the Fermi level the density of states, per eV and atom and averaged over about 0.1 eV, is highest (0.56) at −0.55 eV. Within 1.5 eV of the Fermi level it is lowest (0.23) at +0.70 eV."]}, "run_times": {"this_property": ["Our DFT code, r²SCAN single point with density of states, 2 runs (11 atoms, 243 k-points, 1,536-point k-mesh for the density of states): 25 to 26 s each on 16 vCPUs (AMD EPYC).", "Of these, the runs added for the analysis of the shells (methods run: r²SCAN) used 6.7 vCPU-minutes.", "Of these, the runs added for the analysis of the Fermi level (methods run: r²SCAN) used 6.9 vCPU-minutes.", "A calculation may also rest on runs that weren't added for it."]}}